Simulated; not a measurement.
{"formula": "Ba2Pt6AlP", "space_group": "R-3m", "property": "orbital make-up of the electronic states", "method": {"name": "r²SCAN, with Löwdin's projections of the states", "program": "our DFT code", "known_error": "In our tests on 61 crystals, our DFT code and VASP agreed within 0.05 eV on a centre and 1 point on a share nine times in ten, but another choice of orbitals often changes a share by 10 to 60% of itself, and typically moves a centre by 0.1 eV, or by 0.3 for an early metal's d and 0.7 for a metal's p."}, "notes": ["Our DFT code projects the states on free atoms' orbitals, made orthogonal by Löwdin's method, and our own script averages over energy, so counts and shares are approximate.", "A shell's centre is the mean energy of the middle 80% of its filled states, over all its element's atoms, and its marks are the means around their 10% and 90% points. Its count includes its share of the bonds, so a formally empty shell has one too.", "Energies are from the Fermi level, and states are counted down to −12 eV, or −17 for Ba 5p, Al 3p and P 3p. A shell may have gaps between its marks, so its centre is a mean and needn't be a level. Weight in a distant band can pull a mark far out, and the centre too.", "Densities of states are of both spins, and are converged to about 5%, except beside narrow peaks and in dips. Those at the Fermi level are averaged over about 0.1 eV, so beside a steep edge they take in its tail.", "The rest of the states lies in shells that aren't named, such as most elements' outer s, or in no orbital, as between the atoms. Most metals' empty p shells aren't projected on, so their neighbours' counts and shares take in part of that weight.", "The empty d shell of Ba is projected on for the shares, and not for the counts.", "The d shell of Ba is wide enough to take in part of the neighbours' states, so its weight at the Fermi level can be too high.", "These states are calculated without spin–orbit coupling, which would split Ba 5p and Pt 5d."], "structure": {"cell": {"a": 6.545, "c": 17.048}, "sites": [["Ba", "6c", 0, 0, 0.2907], ["Pt", "18h", 0.1378, 0.8622, 0.1169], ["Al", "3a", 0, 0, 0], ["P", "3b", 0, 0, 0.5]], "relaxed_in": "r²SCAN", "starting_structure": "a calculated one from the Alexandria database"}, "values": {"filled_shells": {"Ba 5p": {"electrons_per_atom": 6.0, "centre_eV": -13.36, "lower_mark_eV": -13.6, "upper_mark_eV": -12.6}, "Pt 5d": {"electrons_per_atom": 9.1, "centre_eV": -3.09, "lower_mark_eV": -5.2, "upper_mark_eV": -1.4}, "Al 3p": {"electrons_per_atom": 2.4, "centre_eV": -3.33, "lower_mark_eV": -6.8, "upper_mark_eV": -0.9}, "P 3p": {"electrons_per_atom": 3.8, "centre_eV": -5.07, "lower_mark_eV": -7.8, "upper_mark_eV": -0.9}}, "states_at_the_fermi_level_per_eV_per_atom": 0.31, "mean_states_per_eV_per_atom_in_ranges_from_the_fermi_level": {"−1.5 to 0 eV": 0.57, "−0.3 to 0 eV": 0.57, "0 to 0.3 eV": 0.2, "0 to 1.5 eV": 0.36}, "shares_at_the_fermi_level_percent": {"Pt 5d": 64, "Ba 5d": 10, "P 3p": 7, "Al 3p": 3, "the rest": 16}, "states_at_the_fermi_level_per_eV_per_atom_of_its_element": {"Ba 5d": 0.15, "Pt 5d": 0.33, "Al 3p": 0.11, "P 3p": 0.22}}, "ground_state": {"method": "r²SCAN", "program": "our DFT code", "energy_above_hull_meV_per_atom": 36, "magnetic_order": "none"}, "notes_on_the_results": {"notes": ["Within 1.5 eV of the Fermi level the density of states, per eV and atom and averaged over about 0.1 eV, is highest (1.36) at the lower end of that range. Within 1.5 eV of the Fermi level it is lowest (0.18) at −0.50 eV.", "The remaining notes are on the crystal's structure and ground state.", "Spin–orbit coupling takes the ground state's density of states at the Fermi level from 0.31 to 0.40 per eV per atom."]}, "run_times": {"this_property": ["Our DFT code, r²SCAN single point with density of states, 2 runs (10 atoms, 7×7×7 k-mesh, 12×12×12 k-mesh for the density of states): 20 to 24 s each on 16 vCPUs (AMD EPYC).", "Of these, the runs added for the analysis of the shells (methods run: r²SCAN) used 5.3 vCPU-minutes.", "Of these, the runs added for the analysis of the Fermi level (methods run: r²SCAN) used 6.4 vCPU-minutes.", "A calculation may also rest on runs that weren't added for it."]}}